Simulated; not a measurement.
{"formula": "Nb4Mo11B20", "space_group": "Immm", "property": "plasma frequency and Fermi velocity", "method": {"name": "r²SCAN", "program": "The DFT code and BoltzTraP2 26.3.1", "known_error": "In our tests on 28 metals, its plasma frequencies missed the measured ones by 13% in the median and were mostly too high, most of all in the magnets Fe and FeSn, at 1.7 and 2.6 times the measured."}, "notes": ["BoltzTraP2 interpolated the bands from 6422 irreducible k-points. The sums over the Fermi surface are at 300 K, without spin–orbit coupling. The plasma frequency is Drude's, unscreened. All electrons are taken to have one mean free path λ, which isn't calculated. Correlations that make electrons heavier are left out."], "values": {"plasma_frequency_eV": 5.27, "rms_fermi_velocity_1e5_m_per_s": 5.31, "resistivity_times_mean_free_path_1e-16_ohm_m2": 10.3, "lowest_plasma_frequency_eV": 4.1, "highest_plasma_frequency_eV": 5.91, "resistivity_times_mean_free_path_along_best_axis_1e-16_ohm_m2": 8.3, "resistivity_times_mean_free_path_along_worst_axis_1e-16_ohm_m2": 16.4}, "structure": {"cell": {"a": 3.089, "b": 3.188, "c": 69.53}, "sites": [["Nb", "4i", 0, 0, 0.1999], ["Nb", "4i", 0, 0, 0.4003], ["Mo", "2a", 0, 0, 0], ["Mo", "4j", 0.5, 0, 0.0365], ["Mo", "4j", 0.5, 0, 0.1627], ["Mo", "4j", 0.5, 0, 0.2371], ["Mo", "4j", 0.5, 0, 0.3631], ["Mo", "4j", 0.5, 0, 0.4375], ["B", "4i", 0, 0, 0.0864], ["B", "4i", 0, 0, 0.1129], ["B", "4i", 0, 0, 0.2869], ["B", "4i", 0, 0, 0.3134], ["B", "4i", 0, 0, 0.4871], ["B", "4j", 0.5, 0, 0.0726], ["B", "4j", 0.5, 0, 0.1266], ["B", "4j", 0.5, 0, 0.2731], ["B", "4j", 0.5, 0, 0.3271], ["B", "4j", 0.5, 0, 0.4732]], "relaxed_in": "r²SCAN", "starting_structure": "a calculated one from the Materials Project"}, "ground_state": {"method": "r²SCAN", "program": "dft", "energy_above_hull_meV_per_atom": 22, "magnetic_order": "none"}, "notes_on_the_results": {"notes": ["The plasma frequency is 5.91 eV along a, 5.61 along b and 4.10 along c, with a root mean square of 5.27. On their own k-mesh, these sums have 0.37 states per eV and atom at the Fermi level.", "The resistivity times λ is 8.30 × 10⁻¹⁶ Ω m² along a, 8.98 along b and 16.4 along c, with a harmonic mean of 10.3."]}, "run_times": {"this_property": ["r²SCAN single point with band energies, 24 runs (35 atoms, 169 k-points): from 21 s (bands at 64 k-points) to 3.4 min (bands at 642 k-points) on 16 vCPUs, summing to 41 min.", "BoltzTraP2, band interpolation and Boltzmann transport, 5 runs (35 atoms): from 6 s (19 bands, 64 irreducible k-points) to 36 s (19 bands, 2,342 irreducible k-points) on 4 vCPUs (AMD EPYC), summing to 69 s.", "BoltzTraP2, band interpolation and Boltzmann transport (35 atoms, 19 bands, 6,422 irreducible k-points): 2.4 min on 32 vCPUs (AMD EPYC).", "Together these used 12 vCPU-hours."]}}